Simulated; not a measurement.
{"material": "amorphous Co₇₇B₁₂Fe₁₁", "nominal_atomic_percent": {"B": 12.0, "Co": 77.0, "Fe": 11.0}, "how_its_cells_were_made": "The learned potential PET-OMat-S 1.0 cooled 4 melts of about 100 atoms (starting temperature 2800 to 3100 K) at 76 to 85 K/ps, with its pressure corrected to DFT's, to 45% of their starting temperature, and then to 300 K in a few ps. VASP, in r²SCAN at one k-point, with collinear spin from a ferromagnetic start, then relaxed each glass's atoms and volume at 0 K. So fast a quench leaves more disorder than a real glass has, and the composition may really crystallise or unmix.", "cell": "Number 2 of 4. One cell's values scatter about the glass's.", "atoms_in_the_cell": {"B": 12, "Co": 78, "Fe": 11}, "structure": {"method": "A learned potential's quench, relaxed in r²SCAN by VASP.", "cubic_cell_side_angstrom": 10.171, "positions_angstrom": {"B": [[0.57, 7.19, 8.55], [7.17, 5.2, 2.83], [9.52, 2.87, 2.52], [8.03, 9.1, 5.78], [1.44, 3.96, 7.87], [5.93, 2.0, 1.88], [0.61, 7.62, 5.45], [8.93, 10.07, 0.78], [6.09, 4.6, 9.87], [2.7, 3.8, 9.07], [4.36, 8.77, 5.94], [3.73, 1.56, 8.29]], "Co": [[0.73, 3.28, 6.1], [3.37, 4.47, 3.0], [6.77, 2.86, 5.2], [7.03, 0.33, 1.55], [5.4, 5.54, 1.77], [4.28, 2.85, 4.62], [0.75, 3.27, 9.7], [5.88, 8.17, 1.78], [6.34, 7.51, 5.83], [9.45, 7.8, 7.01], [3.03, 2.81, 6.69], [0.42, 8.0, 3.46], [7.41, 1.52, 7.21], [8.39, 8.31, 1.82], [8.08, 0.63, 9.29], [2.85, 2.09, 10.13], [1.5, 0.88, 5.79], [7.25, 9.3, 3.8], [8.67, 7.38, 4.77], [9.11, 6.14, 2.75], [3.45, 6.7, 1.3], [0.85, 4.27, 3.3], [5.59, 0.47, 8.39], [4.82, 3.4, 0.92], [3.53, 0.12, 6.86], [9.97, 2.01, 4.3], [0.48, 9.09, 1.45], [4.68, 10.03, 2.33], [9.69, 6.65, 0.14], [4.71, 3.2, 8.67], [4.91, 1.02, 0.27], [5.54, 6.92, 9.94], [9.59, 0.36, 7.27], [1.6, 6.62, 6.83], [2.96, 10.01, 9.04], [5.63, 5.82, 7.94], [7.37, 3.84, 1.34], [3.28, 5.05, 7.58], [9.96, 9.53, 5.12], [7.49, 9.2, 7.68], [2.6, 4.66, 5.28], [5.83, 1.1, 3.9], [3.26, 7.3, 8.56], [6.72, 8.98, 9.92], [3.65, 0.45, 4.55], [5.02, 4.42, 6.12], [8.12, 4.72, 9.3], [2.54, 0.15, 1.18], [6.96, 5.24, 4.95], [1.5, 1.65, 7.98], [2.13, 2.47, 4.23], [8.69, 3.56, 6.15], [7.74, 7.12, 8.84], [10.0, 5.2, 7.91], [4.79, 5.89, 4.13], [7.75, 2.05, 3.01], [5.98, 9.94, 5.91], [4.05, 5.21, 9.79], [4.18, 8.74, 0.28], [8.58, 4.09, 3.76], [4.71, 8.31, 4.04], [6.82, 2.49, 9.69], [2.32, 8.72, 5.2], [5.17, 1.92, 6.57], [8.11, 0.91, 5.13], [5.2, 8.37, 7.87], [6.79, 3.75, 7.61], [5.84, 3.64, 3.19], [7.5, 6.27, 0.95], [9.26, 0.28, 2.79], [3.68, 2.01, 2.42], [1.45, 0.18, 3.43], [6.81, 7.03, 3.42], [2.32, 4.21, 1.07], [2.75, 8.5, 2.6], [9.02, 2.02, 0.79], [1.64, 5.68, 9.48], [1.74, 8.13, 10.08]], "Fe": [[2.34, 6.61, 4.1], [1.19, 2.11, 1.91], [10.09, 5.53, 5.29], [0.59, 0.64, 9.84], [7.93, 5.87, 6.9], [9.22, 2.65, 8.33], [1.23, 6.35, 1.85], [9.77, 4.45, 1.14], [3.94, 6.77, 6.15], [1.35, 9.06, 7.54], [9.43, 8.79, 9.29]]}}, "density": {"method": "The volume that VASP's r²SCAN gave after the learned potential's quench.", "known_error": "Against 31 measured amorphous metals it was 3% high on average, and its root-mean-square error in a change was 9%.", "g_per_cm3": 8.43}}